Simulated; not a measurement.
{"formula": "CuMgSbSe3", "space_group": "P2_1/m", "property": "electric field gradients and quadrupole couplings", "method": {"name": "r²SCAN", "program": "dft", "known_error": "In our tests on 74 crystals, 83 quadrupole couplings of various elements lay typically 10% from the measured ones, and within 25% four times in five, though small ones can be far off."}, "notes": ["The gradients are for atoms at rest. Vzz is the tensor's principal value of largest size. A coupling is the size of eQVzz/h, for the isotope's tabulated quadrupole moment Q (Stone, IAEA, INDC(NDS)-0833, 2021). A site's number counts its element's sites in the structure's order.", "Spin–orbit coupling is left out, which can move the gradients at and beside Sb. In our tests it moved some heavy elements' by next to nothing, and Bi's in Bi₂Se₃ by over half.", "The remaining notes are on the crystal's structure and ground state.", "r²SCAN puts Cu's and Ag's filled d levels too high, so such a compound's gap is typically 0.6 to 1.1 eV too narrow, and can close."], "caution": "Some of these results are doubtful; see the notes after them.", "values": {"sites": {"Cu": {"Vzz_1e21_V_per_m2": 9.31, "asymmetry": 0.3, "Vzz_axis": "at 89° to its shortest bond (to Se)", "isotope": "63Cu", "quadrupole_coupling_size_MHz": 49.5, "highest_NQR_line_MHz": 25.1}, "Mg": {"Vzz_1e21_V_per_m2": -2.38, "asymmetry": 0.09, "isotope": "25Mg", "quadrupole_coupling_size_MHz": 11.5, "highest_NQR_line_MHz": 3.43}, "Sb": {"Vzz_1e21_V_per_m2": -15.5, "asymmetry": 0.23, "isotope": "121Sb", "quadrupole_coupling_size_MHz": 203, "highest_NQR_line_MHz": 60.4}, "Se1": {"Vzz_1e21_V_per_m2": 18.0, "asymmetry": 0.15}, "Se2": {"Vzz_1e21_V_per_m2": -21.7, "asymmetry": 0.26}, "Se3": {"Vzz_1e21_V_per_m2": -8.09, "asymmetry": 0.12}}}, "structure": {"cell": {"a": 7.998, "b": 4.097, "c": 8.753, "beta": 103.02}, "sites": [["Cu", "2e", 0.0854, 0.25, 0.0108], ["Mg", "2e", 0.6835, 0.25, 0.6738], ["Sb", "2e", 0.19, 0.25, 0.6814], ["Se", "2e", 0.0966, 0.25, 0.3677], ["Se", "2e", 0.5836, 0.25, 0.3609], ["Se", "2e", 0.7593, 0.25, 0.9737]], "relaxed_in": "r²SCAN", "starting_structure": "a calculated one from the Alexandria database"}, "ground_state": {"method": "r²SCAN", "program": "dft", "energy_above_hull_meV_per_atom": 105, "magnetic_order": "none"}, "notes_on_the_results": {"notes": ["By Löwdin's projections, Cu's d orbitals hold 9.78 electrons, and dxy + dx²−y² − (dxz + dyz)/2 − dz² is −0.04, with z along the axis of Vzz. These counts move charge from anions to cations, so they compare only between sites with like neighbours, and to about 0.03 electron. A positive imbalance makes Vzz more positive, but uneven p orbitals, which aren't counted, often outweigh it.", "At Mg, Sb, Se1, Se2 and Se3, a coarser mesh of k-points may change the gradient by up to a quarter, or by 0.04 × 10²¹ V/m² where it is small."]}, "run_times": {"this_property": ["r²SCAN single point with electric field gradients, 2 runs (12 atoms): 16 s (336 k-points) and 31 s (660 k-points) on 16 vCPUs (AMD EPYC).", "r²SCAN single point (12 atoms, 336 k-points): 26 s on 16 vCPUs (AMD EPYC).", "Together these used 19 vCPU-minutes."]}}